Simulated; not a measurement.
{"formula": "Ti5In3", "space_group": "Cmmm", "property": "magnetic moments under pressure", "method": {"name": "r²SCAN, from cells of slightly less and more volume with the shape and atoms relaxed, at 0 K", "program": "dft", "known_error": "In our tests of r²SCAN on three strongly magnetic metals, the net moment's fall with pressure was within 12% of the measured one in two of them, but three times too small in YFe₂, and in 29 crystals whose d ln m/d ln V was 1 or more, another meta-GGA found no magnetic order in half, and typically differed by a factor of two in the rest."}, "notes": ["The remaining notes are on the crystal's structure and ground state.", "r²SCAN can give a metal moments that are too large, or that the real one lacks, and can choose the wrong order."], "caution": "The crystal's structure or ground state is in some doubt; see the notes after the results.", "values": {"log_moment_slope_with_log_volume": 0.75, "hydrostatic_bulk_modulus_GPa": 101}, "structure": {"cell": {"a": 8.664, "b": 8.676, "c": 4.03}, "sites": [["Ti", "2a", 0, 0, 0], ["Ti", "4e", 0.25, 0.25, 0], ["Ti", "4j", 0, 0.2431, 0.5], ["In", "2b", 0.5, 0, 0], ["In", "4h", 0.2413, 0, 0.5]], "relaxed_in": "r²SCAN", "starting_structure": "a calculated one from the Alexandria database"}, "ground_state": {"method": "r²SCAN", "program": "dft", "energy_above_hull_meV_per_atom": 26, "magnetic_order": "ferromagnetic"}, "notes_on_the_results": {"notes": ["With 2% less and more volume (steps of 0.02 in ln V), and the shape and atoms relaxed, in the same magnetic order, the pressure changes by +2.11 and −1.93 GPa, which is a bulk modulus of 101 GPa. Each 1% of volume changes a by 0.33%, b by 0.35% and c by 0.32%.", "The integral of the spin density's size, which is 0.75 μB per atom, changes by −1.54% when squeezed and by +1.47% when stretched, so d ln m/d ln V is 0.75. The net moment changes by −0.073 and +0.069 μB per formula unit.", "The remaining notes are on the crystal's structure and ground state.", "Learned potentials relaxed some other structures of this formula and put them higher, and DFT didn't calculate them, so one may still be lower."]}, "run_times": {"this_property": ["r²SCAN relaxation in a fixed cell, 8 runs (8 atoms, 576 k-points, spin-polarised): from 16 s (1 step) to 27 s (3 steps) on 16 vCPUs (AMD EPYC), summing to 2.8 min."]}}